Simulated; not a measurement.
{"formula": "Lu2Mo2C3", "space_group": "C2/m", "property": "relaxed structure and formation energy", "method": {"name": "r²SCAN", "program": "dft", "known_error": "On alloys and other crystals with few anions or none in our tests, it missed measured formation enthalpies by 0.05 eV per atom and volumes by 1.5% on average. Its competing phases and elements may have used any of our builds. Put on one zero, their energies agreed within 0.13 meV per atom in nine of ten, but about one magnetic run in fifty ended in another state."}, "notes": ["A learned potential took the relaxation's first steps, and DFT finished it. No distortion of lower symmetry was looked for, except any that an order of spins or orbitals brings, so the crystal may be unstable against one.", "The hull is built from a list of measured and predicted phases of these elements, in the same method. Most of those were relaxed by a learned potential and then loosely by DFT, which in a few left the potential's cell as it was.", "In our tests the cohesive energies of 22 transition metals missed by 0.4 eV per atom on average, and a compound carries its elements' errors in proportion.", "The states at the Fermi level are averaged over about 0.1 eV.", "A label such as C1 counts that element's sites, in the structure's order.", "The formation energy is relative to hcp Lu (ferromagnetic in r²SCAN, unlike the real metal; the moments lower that metal by about 25 meV per Lu atom), bcc Mo and graphite.", "The relaxed crystal is itself among the listed phases, one from the Materials Project."], "values": {"formation_energy_eV_per_atom": -0.447, "energy_above_hull_meV_per_atom": 44, "cohesive_energy_eV_per_atom": 6.56, "band_gap_eV": 0.0, "states_at_fermi_level_per_eV_per_atom": 0.29, "unenhanced_sommerfeld_coefficient_mJ_per_K2_per_mol_of_atoms": 0.69, "density_g_per_cm3": 9.78, "volume_Å3_per_atom": 14.02, "magnetic_order": "none", "dimensions_of_bonding": 3, "is_polar": false, "nearest_neighbours_Å": {"Mo–C": 2.03, "Lu–C": 2.34}, "neighbours": {"Lu": "5 C (1 at 2.34, 2 at 2.47 and 2 at 2.52 Å), 7 Mo at 3.13 to 3.40 Å and 5 Lu (2 at 3.33, 2 at 3.45 and 1 at 3.64 Å)", "Mo": "4 C (1 at 2.03, 2 at 2.10 and 1 at 2.11 Å), 4 Mo (2 at 2.83 and 2 at 3.33 Å) and 7 Lu at 3.13 to 3.40 Å", "C1": "2 Mo at 2.03 Å (180° apart) and 4 Lu at 2.47 Å", "C2": "3 Mo (2 at 2.10 and 1 at 2.11 Å) and 3 Lu (1 at 2.34 and 2 at 2.52 Å)"}, "lowest_mixture_of_other_formulas": [{"formula": "LuMoC2", "space_group": "Pnma", "share_of_atoms": 0.571, "formation_energy_eV_per_atom": -0.401, "structure_is_by_analogy": true}, {"formula": "Lu2MoC2", "space_group": "P4_2/mnm", "share_of_atoms": 0.357, "formation_energy_eV_per_atom": -0.473, "structure_is_by_analogy": true}, {"formula": "Mo", "share_of_atoms": 0.071}], "energy_above_that_mixture_meV_per_atom": -49}, "structure": {"cell": {"a": 11.206, "b": 3.328, "c": 5.576, "beta": 109.27}, "sites": [["Lu", "4i", 0.3841, 0, 0.6822], ["Mo", "4i", 0.1476, 0, 0.8667], ["C", "2a", 0, 0, 0], ["C", "4i", 0.2697, 0, 0.2476]], "relaxed_in": "r²SCAN", "before_relaxation": {"source": "a calculated one from the Materials Project", "space_group": "C2/m", "cell": {"a": 11.201, "b": 3.329, "c": 5.579, "beta": 109.23}, "sites": [["Lu", "4i", 0.384, 0, 0.6827], ["Mo", "4i", 0.1478, 0, 0.8672], ["C", "2a", 0, 0, 0], ["C", "4i", 0.2701, 0, 0.2482]]}}, "notes_on_the_results": {"notes": ["Through its 5 C, Lu shares edges with 5 Lu and 3 Mo, and corners with 2 Lu (Lu–C–Lu 180°) and 7 Mo. Through its 4 C, Mo shares edges with 3 Lu and 2 Mo, and corners with 7 Lu and 3 Mo (Mo–C–Mo 105 to 180°).", "The crystal lies 44 meV per atom above another structure of this formula, one built by analogy with a form of Tb₂Mo₂C₃, in space group C2/m too but with its atoms arranged differently. That structure has a formation energy of −0.492 eV per atom and 14.0 Å³ per atom, and is listed with 7 atoms in its primitive cell. On its own mesh of k-points, that structure's gap is zero in r²SCAN.", "No lower state came from starting with parallel spins.", "It has no gap, as the valence and conduction bands overlap, by at least 0.50 eV."]}, "run_times": {"relaxation_and_ground_state": ["r²SCAN single point, 4 runs (7 atoms): from 10 s (384 k-points, light settings) to 19 s (384 k-points, spin-polarised, light settings) on 4 vCPUs (AMD EPYC), summing to 57 s.", "r²SCAN single point (7 atoms, 972 k-points): 10 s on 16 vCPUs (AMD EPYC).", "r²SCAN relaxation (7 atoms, 432 k-points, 7 steps): 12 s on 16 vCPUs (AMD EPYC).", "r²SCAN single point with band energies, 2 runs (7 atoms, 525 k-points): 11 s (bands at 594 k-points) and 19 s (bands at 2,204 k-points) on 16 vCPUs (AMD EPYC).", "r²SCAN single point with band energies, 2 runs (7 atoms, 525 k-points): 16 s (bands at 104 k-points) and 16 s (bands at 45 k-points) on 4 vCPUs (AMD EPYC).", "Together these used 20 vCPU-minutes."]}}